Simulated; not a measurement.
{"formula": "Ge19P4Br4", "space_group": "P-43n", "property": "effective masses", "method": {"name": "r²SCAN without spin–orbit coupling or phonons, as the bare bands' conductivity masses, averaged over each edge's carriers at 300 K", "program": "The DFT code and BoltzTraP2 26.3.1", "known_error": "In our tests against HSE06 with spin–orbit coupling, r²SCAN's mean masses were 8% off for the electrons of 12 semiconductors and 13% off for the holes of nine, which were mostly too light."}, "notes": ["The distance to the next band is the least at one k-point, among the states within 0.1 eV of the edge.", "Coordinates of k are in the reciprocal axes of the conventional cell.", "The remaining notes are on the crystal's structure and ground state.", "The gap in r²SCAN is typically 20 to 30% too narrow, by our tests."], "values": {"electron_mass_mₑ": 0.33, "electron_density_of_states_mass_mₑ": 0.99, "effective_density_of_conduction_states_at_300_K_per_cm3": 2.5e+19, "conduction_bottom_at": "near k = (0.5, 0.5, 0.17)", "distance_to_the_next_conduction_band_eV": 0.11, "hole_mass_mₑ": 2.7, "hole_density_of_states_mass_mₑ": 7.7, "effective_density_of_valence_states_at_300_K_per_cm3": 5.4e+20, "valence_top_at": "near k = (0.25, 0.25, 0)", "distance_to_the_next_valence_band_eV": 0.0}, "structure": {"cell": {"a": 10.456}, "sites": [["Ge", "6c", 0.25, 0.5, 0], ["Ge", "8e", 0.1851, 0.1851, 0.1851], ["Ge", "24i", 0.0015, 0.1185, 0.6929], ["P", "8e", 0.3158, 0.3158, 0.3158], ["Br", "2a", 0, 0, 0], ["Br", "6d", 0.25, 0, 0.5]], "relaxed_in": "r²SCAN", "starting_structure": "a calculated one from the Materials Project"}, "ground_state": {"method": "r²SCAN", "program": "dft", "energy_above_hull_meV_per_atom": 0, "magnetic_order": "none"}, "run_times": {"this_property": ["r²SCAN single point with band energies, 7 runs (54 atoms, 3×3×3 k-mesh): from 24 s (bands at 8 k-points) to 16 min (bands at 320 k-points) on 16 vCPUs, summing to 40 min.", "BoltzTraP2, band interpolation and Boltzmann transport (54 atoms, 18 bands, 361 irreducible k-points): 4 s on 4 vCPUs (AMD EPYC).", "Together these used 11 vCPU-hours."]}}